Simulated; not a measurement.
{"formula": "AcPuO4(OH)2", "space_group": "P-1", "property": "effective masses", "method": {"name": "r²SCAN without spin–orbit coupling or phonons, as the bare bands' conductivity masses, averaged over each edge's carriers at 300 K", "program": "The DFT code and BoltzTraP2 26.3.1"}, "notes": ["A carrier's mass is the harmonic mean over directions.", "The distance to the next band is the least at one k-point, among the states within 0.1 eV of the edge.", "The moments are held in their order, which a real crystal may have lost at 300 K. Another order, even of nearly the same energy, can halve or double a heavy mass.", "In reality an actinide's 5f bands are much changed by spin–orbit coupling and by correlation, which are left out, so the figures for any edge that is made of them are only a rough guide.", "The remaining notes are on the crystal's structure and ground state.", "A partly filled 5f shell has several states in r²SCAN, and a calculation can end in one that is up to 0.1 eV per atom above the lowest, with another gap and another ranking of the magnetic orders.", "r²SCAN puts the filled 5f levels of plutonium too high and the empty ones too low, so the real gap may be much wider than r²SCAN's, as it was by 1.5 to 2 eV in our tests of three dioxides.", "With spin–orbit coupling a gap in r²SCAN is usually too narrow, so it needn't be nearer the real one than the gap without.", "r²SCAN can choose the wrong magnetic order, or give one to a crystal that really has none."], "caution": "Some of these results are doubtful; see the notes after them.", "structure": {"cell": {"a": 4.747, "b": 6.587, "c": 4.622, "alpha": 68.45, "beta": 79.46, "gamma": 70.62}, "sites": [["Ac", "1a", 0, 0, 0], ["Pu", "1h", 0.5, 0.5, 0.5], ["O", "2i", 0.0708, 0.7709, 0.6194], ["O", "2i", 0.253, 0.5249, 0.2193], ["O", "2i", 0.4203, 0.2224, 0.7803], ["H", "2i", 0.0651, 0.324, 0.295]], "relaxed_in": "r²SCAN", "starting_structure": "a calculated one from the Alexandria database"}, "values": {"electron_mass_mₑ": 16, "electron_masses_by_direction_mₑ": {"at 18° from a": 11, "at 19° from the normal to the ab plane": 14, "at 14° from the normal to the ac plane": 38}, "electron_density_of_states_mass_mₑ": 9.1, "effective_density_of_conduction_states_at_300_K_per_cm3": 6.9e+20, "distance_to_the_next_conduction_band_of_its_spin_eV": 0.05, "hole_mass_mₑ": 12, "hole_masses_by_direction_mₑ": {"at 10° from [1−1−1]": 8.5, "at 13° from [1−11]": 10, "at 21° from [11−1]": 25}, "hole_density_of_states_mass_mₑ": 10, "effective_density_of_valence_states_at_300_K_per_cm3": 8.2e+20, "distance_to_the_next_valence_band_of_its_spin_eV": 0.0}, "ground_state": {"method": "r²SCAN", "program": "dft", "energy_above_hull_meV_per_atom": 25, "magnetic_order": "antiferromagnetic"}, "notes_on_the_results": {"notes": ["The gap of these bands, 2.02 eV, is well under HSE06's, 3.40, so their edges may be other states than the real ones, or have other shapes.", "The magnetic cell is twice as large as the crystal's primitive cell. That folds the bands, so the next band can be the same one, brought from another wavevector.", "The remaining notes are on the crystal's structure and ground state.", "The crystal's relaxation moved far from the starting structure.", "The ground state's moments on plutonium are the spins alone, without the orbital moments that spin–orbit coupling brings. The real moments on plutonium, and their order, may be quite different, or they may vanish."], "on_the_method": {"known_error": "We have no test on magnets or on bands as narrow as its electrons' and holes', whose masses depend strongly on the functional, and whose real carriers often hop as small polarons."}}, "run_times": {"this_property": ["r²SCAN single point with band energies, 5 runs (20 atoms, 189 k-points, spin-polarised): from 49 s (bands at 121 k-points) to 2.0 min (bands at 298 k-points) on 16 vCPUs, summing to 6.7 min.", "BoltzTraP2, band interpolation and Boltzmann transport (20 atoms, 22 bands, 416 irreducible k-points): 17 s on 4 vCPUs (Intel Xeon).", "Together these used 1.8 vCPU-hours."]}}